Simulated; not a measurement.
{"formula": "BaLaPd2As2", "space_group": "P-3m1", "property": "relaxed structure and formation energy", "method": {"name": "r²SCAN", "program": "dft", "known_error": "On compounds other than oxides and halides in our tests, it missed measured formation enthalpies by 0.06 eV per atom and volumes by 1.6% on average. Its competing phases and elements may have used any of our builds. Put on one zero, their energies agreed within 0.13 meV per atom in nine of ten, but about one magnetic run in fifty ended in another state."}, "notes": ["A learned potential took the relaxation's first steps, and DFT finished it. No distortion of lower symmetry was looked for, except any that an order of spins or orbitals brings, so the crystal may be unstable against one.", "The hull is built from a list of measured and predicted phases of these elements, in the same method. Most of those were relaxed by a learned potential and then loosely by DFT, which in a few left the potential's cell as it was.", "In our tests the cohesive energies of 22 transition metals missed by 0.4 eV per atom on average, and a compound carries its elements' errors in proportion.", "The states at the Fermi level are averaged over about 0.1 eV.", "Our list of phases has no other structure of this formula, so none was compared."], "values": {"formation_energy_eV_per_atom": -1.259, "energy_above_hull_meV_per_atom": 0, "cohesive_energy_eV_per_atom": 4.58, "band_gap_eV": 0.0, "states_at_fermi_level_per_eV_per_atom": 0.26, "unenhanced_sommerfeld_coefficient_mJ_per_K2_per_mol_of_atoms": 0.61, "density_g_per_cm3": 7.27, "volume_Å3_per_atom": 24.33, "magnetic_order": "none", "dimensions_of_bonding": 3, "is_polar": false, "nearest_neighbours_Å": {"Pd–As": 2.53, "La–As": 3.23, "Ba–Pd": 3.46}, "neighbours": {"Ba": "6 Pd at 3.46 Å and 6 As at 3.48 Å [BaAs₆ octahedron, angles 78 to 102°]", "La": "6 As at 3.23 Å and 6 Pd at 3.25 Å [LaAs₆ octahedron, angles 85 to 95°]", "Pd": "3 As at 2.53 Å, 3 La at 3.25 Å and 3 Ba at 3.46 Å [PdAs₃ trigonal plane]", "As": "3 Pd at 2.53 Å, 3 La at 3.23 Å and 3 Ba at 3.48 Å"}, "lowest_mixture_of_other_formulas": [{"formula": "BaPdAs", "space_group": "P-6m2", "share_of_atoms": 0.5, "formation_energy_eV_per_atom": -1.069, "structure_is_from": "the Materials Project"}, {"formula": "LaPdAs", "space_group": "P6_3/mmc", "share_of_atoms": 0.5, "formation_energy_eV_per_atom": -1.398, "structure_is_from": "the Materials Project"}], "energy_above_that_mixture_meV_per_atom": -25}, "structure": {"cell": {"a": 4.382, "c": 8.778}, "sites": [["Ba", "1a", 0, 0, 0], ["La", "1b", 0, 0, 0.5], ["Pd", "2d", "1/3", "2/3", 0.2681], ["As", "2d", "1/3", "2/3", 0.7283]], "relaxed_in": "r²SCAN", "before_relaxation": {"source": "a calculated one from the Open Quantum Materials Database", "space_group": "P-3m1", "cell": {"a": 4.397, "c": 8.751}, "sites": [["Ba", "1a", 0, 0, 0], ["La", "1b", 0, 0, 0.5], ["Pd", "2d", "1/3", "2/3", 0.2671], ["As", "2d", "1/3", "2/3", 0.7274]]}}, "notes_on_the_results": {"notes": ["Through its 6 As, Ba shares faces with 2 La, edges with 6 Ba and 6 Pd, and corners with 12 La and 6 Pd. Through its 6 As, La shares faces with 2 Ba, edges with 6 La and 6 Pd, and corners with 12 Ba and 6 Pd. Through its 3 As, Pd shares edges with 3 Ba and 3 La, and corners with 3 Ba, 3 La and 6 Pd (Pd–As–Pd 120°).", "The formation energy is relative to bcc Ba, double hcp La, fcc Pd (ferromagnetic in r²SCAN, unlike the real metal; the moments lower that metal by about 10 meV per Pd atom) and black As (not its usual form).", "The relaxed crystal is itself among the listed phases, one from OQMD.", "No lower state came from starting with parallel spins."]}, "run_times": {"relaxation_and_ground_state": ["The learned potential PET-MAD, first guess at the structure, which DFT may not use (6 atoms): 10 s on 4 vCPUs (AMD EPYC).", "r²SCAN single point, 5 runs (6 atoms): from 8 s (243 k-points, light settings) to 13 s (243 k-points, spin-polarised, light settings) on 4 vCPUs (AMD EPYC), summing to 55 s.", "r²SCAN relaxation (6 atoms, 375 k-points, 6 steps): 20 s on 4 vCPUs (AMD EPYC).", "r²SCAN single point with band energies (6 atoms, 405 k-points, bands at 208 k-points): 20 s on 4 vCPUs (AMD EPYC).", "Together these used 7.0 vCPU-minutes."]}}